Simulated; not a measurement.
{"formula": "RbZn2MnCl8", "space_group": "P-1", "property": "magnetic ground state among collinear orders", "method": {"name": "r²SCAN+U+rVV10 (U = 1.7 eV on Mn)", "program": "dft", "known_error": "On oxides and halides with a U in our tests, it told rightly whether a magnet has a net moment or is an antiferromagnet in 158 of 184, missed measured ordered moments by 0.3 μB on average, and gave an order to 10 of 11 that really have none. Its competing phases and elements may have used any of our builds. Put on one zero, their energies agreed within 0.13 meV per atom in nine of ten, but about one magnetic run in fifty ended in another state."}, "notes": ["The moments are spins alone, and a site's is that within a sphere whose radius is about 0.4 of its atom's shortest bond.", "A label such as Cl4 counts that element's sites, in the structure's order.", "In our tests on five chlorides and bromides, the gap in r²SCAN with a U was up to 1.5 eV too narrow.", "With a U, an order of the d orbitals can distort a crystal far more than it really does."], "caution": "Some of these results are doubtful; see the notes after them.", "structure": {"cell": {"a": 6.076, "b": 6.11, "c": 9.459, "alpha": 72.59, "beta": 74.98, "gamma": 61.65}, "sites": [["Rb", "1a", 0, 0, 0], ["Zn", "2i", 0.2375, 0.2305, 0.2644], ["Mn", "1h", 0.5, 0.5, 0.5], ["Cl", "2i", 0.135, 0.789, 0.6647], ["Cl", "2i", 0.223, 0.5624, 0.3452], ["Cl", "2i", 0.3324, 0.3197, 0.0204], ["Cl", "2i", 0.4321, 0.1514, 0.6512]], "relaxed_in": "r²SCAN+U+rVV10 (U = 1.7 eV on Mn)", "starting_structure": "a calculated one from the Alexandria database"}, "values": {"magnetic_order": "ferromagnetic", "kind_of_order_is_decided_in_this_method": false, "net_moment_μB_per_formula_unit": 4.0, "magnetisation_T": 0.16, "site_moments_μB": {"Mn": 3.86, "Cl4": -0.05, "Cl2": -0.04, "Cl1": 0.03}, "list_of_orders_from_another_structure_or_filling": [{"order": "parallel spins", "energy_meV_per_magnetic_atom": 0}, {"order": "spins opposed in none of the Mn–Mn pairs at 6.08 Å, none at 6.11 Å and all at 9.46 Å", "energy_meV_per_magnetic_atom": 0.2}, {"order": "spins opposed in none of the Mn–Mn pairs at 6.08 Å, all at 6.11 Å and none at 9.46 Å", "energy_meV_per_magnetic_atom": 0.8}, {"order": "spins opposed in all of the Mn–Mn pairs at 6.08 Å, none at 6.11 Å and none at 9.46 Å", "energy_meV_per_magnetic_atom": 0.8}]}, "ground_state": {"method": "r²SCAN+U+rVV10", "program": "dft", "energy_above_hull_meV_per_atom": 56}, "notes_on_the_results": {"notes": ["By their coarse meshes of k-points, the list's energies can be several meV off.", "The runs in the list of orders had another structure, spin state or filling of the orbitals than the ground state, so their energies don't measure the coupling of its spins.", "The crystal's relaxation moved far from the starting structure.", "The crystal's relaxation began in space group R-3 with 12 atoms in the primitive cell, and didn't keep that symmetry.", "The magnetic order is undecided, since the lowest states are too close to rank with confidence. One of them has opposed spins and no net moment, and the values are for another.", "This is the lowest state found from 15 collinear starts. The list's distances and energies, per Mn, are from rougher runs with fewer k-points, on one structure close to the final one. With the two compared states relaxed and with the full k-points, the best other state lies 0.2 meV per Mn higher. In the rougher runs, an opposed order at +0.8 meV per Mn has a gap in r²SCAN+U+rVV10 that is 0.13 eV wider than parallel spins'. The list leaves out further states, from +2.1 up.", "The starting structure's symmetry leaves electrons in a partly filled degenerate level, so strains that split it were tried too, and led to this state.", "Parallel spins gain 111 meV per Mn on leaving the crystal's symmetry, under which the electrons share a degenerate level's orbitals equally. That comes from filling some of those orbitals rather than others, together with the distortion, and mostly from the filling if the atoms hardly move.", "The electrons with a U may settle in several states, and this is the lowest that a search found in this cell. The orbitals with a U have less symmetry than the starting structure, and the atoms were free to follow."]}}